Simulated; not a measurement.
{"formula": "CsRbOs2O8", "space_group": "C2/m", "property": "magnetic ordering temperature, exchange couplings and magnons", "method": {"name": "r²SCAN+rVV10 fit to collinear orders' energies, with a classical Monte Carlo", "program": "The DFT code and UppASD 6.0.2", "known_error": "On insulators in our tests, it came within a quarter of the measured ordering temperature for 8 of 17, and was mostly too high."}, "notes": ["These values belong to the calculated collinear order, which may well not be the real one, and another order would have others.", "The couplings are from the energies of collinear orders, with the relaxed crystal held. 19 runs were made, in cells of up to 24 atoms. The k-meshes have 30 to 64 points.", "The model leaves out anisotropy, which can hold a collinear order against a small gain.", "The Curie–Weiss temperature is much rougher than an ordering temperature, and can have the wrong sign where couplings compete.", "A coupling's neighbours are the number of such pairs that an atom of its first site has, on average.", "With the same couplings, quantum spins S would have mean-field and Curie–Weiss temperatures (S + 1)/S times as large as these classical ones.", "The values leave out spin–orbit coupling.", "The remaining notes are on the crystal's structure and ground state.", "Without a U, the gap in r²SCAN+rVV10 of a compound with moments on an open d shell can be several times too narrow.", "The magnetic orders were compared without spin–orbit coupling, which is strong on Os, and can change which is lowest.", "r²SCAN+rVV10 can choose the wrong magnetic order, or give one to a crystal that really has none."], "caution": "The crystal's structure or ground state is in some doubt; see the notes after the results.", "structure": {"cell": {"a": 10.835, "b": 6.119, "c": 8.903, "beta": 90.16}, "sites": [["Cs", "2a", 0, 0, 0], ["Rb", "2c", 0, 0, 0.5], ["Os", "4i", 0.3282, 0, 0.7963], ["O", "4i", 0.1756, 0, 0.7346], ["O", "4i", 0.3217, 0, 0.9918], ["O", "8j", 0.0918, 0.2732, 0.2704]], "relaxed_in": "r²SCAN+rVV10", "starting_structure": "a calculated one from the Alexandria database"}, "values": {"curie_temperature_K": null, "mean_field_temperature_K": null, "curie_weiss_temperature_K": 2.7, "model_keeps_the_order": false, "magnon_bandwidth_meV": null, "mean_spins_with_what_they_induce_μB": {"Os": 1.0}, "chief_couplings": [{"pair": "Os–Os", "distance_Å": 5.04, "neighbours": 2, "J_meV": 0.59}, {"pair": "Os–Os", "distance_Å": 5.19, "neighbours": 1, "J_meV": -0.25}, {"pair": "Os–Os", "distance_Å": 6.12, "neighbours": 2, "J_meV": -0.12}, {"pair": "Os–Os", "distance_Å": 6.22, "neighbours": 4, "J_meV": 0.07}, {"pair": "Os–Os", "distance_Å": 6.33, "neighbours": 2, "J_meV": 0.01}, {"pair": "Os–Os", "distance_Å": 6.47, "neighbours": 1, "J_meV": 0.0}, {"pair": "Os–Os", "distance_Å": 7.99, "neighbours": 1, "J_meV": -0.23}, {"pair": "Os–Os", "distance_Å": 8.84, "neighbours": 1, "J_meV": -0.05}]}, "ground_state": {"method": "r²SCAN+rVV10", "program": "dft", "energy_above_hull_meV_per_atom": 85, "magnetic_order": "ferromagnetic", "kind_of_order_is_decided_in_this_method": false}, "notes_on_the_results": {"notes": ["They are fitted to E = −Σ J e·e over pairs of unit vectors, so a positive J favours parallel spins. There are 9 couplings, out to 8.9 Å, which take in those of longer bonds. Of the couplings, 1 is too small to tell from none, and taken as none. The fit has no separate term for 2 bonds within that reach, the shortest at 8.02 Å, so their couplings are either missing or taken in by others. The fit misses the energies by 0.00 meV per spin, where those energies span 1.7 meV per spin. One of the orders lies 0.25 meV per spin below the calculated order.", "All of one atom's couplings add up to: Os +0.70 meV.", "Cooled in UppASD, the model ends in a spiral with a period of about 11 Å, 0.25 meV per spin below this order. That gain is 41.6% of the cooled state's energy. In that state the Os–Os pairs at 5.19 Å that are parallel in this order have a mean cosine of −1.00, and the Os–Os pairs at 6.22 Å that are parallel in this order have a mean cosine of −0.97.", "In a classical Monte Carlo (UppASD) the cooled state orders at 1.7 K, against 4.7 K in mean field. Since that state isn't the collinear order that was calculated, neither of its temperatures is given as a value.", "The remaining notes are on the crystal's structure and ground state.", "The crystal's relaxation began in space group P-3m1 with 12 atoms in the primitive cell, and didn't keep that symmetry.", "The magnetic order is undecided, since the lowest states are too close to rank with confidence."]}, "run_times": {"this_property": ["r²SCAN+rVV10 single point, 19 runs (spin-polarised): from 7 s (24 atoms, 32 k-points) to 37 s (24 atoms, 36 k-points) on 16 vCPUs, summing to 5.2 min.", "UppASD, classical Heisenberg Monte Carlo temperature scan with the model's ground state (2 spins and 14 couplings per cell, supercells of some thousands of spins): 37 s on 16 vCPUs (AMD EPYC).", "Together these used 93 vCPU-minutes."]}}